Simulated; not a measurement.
{"formula": "HfVFe", "space_group": "Amm2", "property": "relaxed structure and formation energy", "method": {"name": "r²SCAN", "program": "dft", "known_error": "On magnetic metals in our tests, it missed measured formation enthalpies by 0.08 eV per atom and volumes by 2% on average. Its competing phases and elements may have used any of our builds. Put on one zero, their energies agreed within 0.13 meV per atom in nine of ten, but about one magnetic run in fifty ended in another state."}, "notes": ["A learned potential took the relaxation's first steps, and DFT finished it. No distortion of lower symmetry was looked for, except any that an order of spins or orbitals brings, so the crystal may be unstable against one.", "The values with spin–orbit coupling rest on a further run, with no atom moved and the spins started along c. All the others leave it out.", "The hull is built from a list of measured and predicted phases of these elements, in the same method. Most of those were relaxed by a learned potential and then loosely by DFT, which in a few left the potential's cell as it was.", "In our tests the cohesive energies of 22 transition metals missed by 0.4 eV per atom on average, and a compound carries its elements' errors in proportion.", "The states at the Fermi level are averaged over about 0.1 eV.", "A label such as Hf1 counts that element's sites, in the structure's order.", "The formation energy is relative to hcp Hf, bcc V and ferromagnetic bcc Fe.", "r²SCAN puts the magnetic metals Cr, Fe and Co too low in energy beside many of their compounds, so one that has been made can seem unstable, most of all where that element is among its competing phases. In our tests, the formation energies of CoSb, Co₂P, Zr₂Co, HfCo₂, FeGe, FeSi and Cr₃Si lay about 0.1 to 0.2 eV per atom above measured ones, but those of Pt's alloys with Cr or Fe (CrPt₃, FePt, FePt₃ and Fe₃Pt) lay about as far below.", "r²SCAN can give a metal moments that are too large, or that the real one lacks, and can choose the wrong order."], "structure": {"cell": {"a": 8.275, "b": 5.079, "c": 8.712}, "sites": [["Hf", "4c", 0.1909, 0, 0], ["Hf", "4c", 0.3175, 0, 0.3315], ["V", "4c", 0.2538, 0, 0.6644], ["V", "4d", 0, 0.2444, 0.2576], ["Fe", "2a", 0, 0, 0.5016], ["Fe", "2b", 0.5, 0, 0.8359], ["Fe", "4e", 0.5, 0.244, 0.0801]], "relaxed_in": "r²SCAN", "before_relaxation": {"source": "a guess, made by putting other elements into another crystal's structure, and relaxing or resizing it with learned potentials", "space_group": "Amm2", "cell": {"a": 8.247, "b": 5.078, "c": 8.685}, "sites": [["Hf", "4c", 0.1911, 0, 0], ["Hf", "4c", 0.3178, 0, 0.3332], ["V", "4c", 0.2542, 0, 0.6656], ["V", "4d", 0, 0.2431, 0.2579], ["Fe", "2a", 0, 0, 0.5008], ["Fe", "2b", 0.5, 0, 0.8379], ["Fe", "4e", 0.5, 0.2438, 0.0822]]}}, "values": {"formation_energy_eV_per_atom": -0.145, "energy_above_hull_meV_per_atom": 10, "cohesive_energy_eV_per_atom": 5.38, "band_gap_eV": 0.0, "states_at_fermi_level_per_eV_per_atom": 0.74, "unenhanced_sommerfeld_coefficient_mJ_per_K2_per_mol_of_atoms": 1.74, "density_g_per_cm3": 10.35, "volume_Å3_per_atom": 15.26, "magnetic_order": "ferrimagnetic", "kind_of_order_is_decided_in_this_method": true, "net_moment_μB_per_formula_unit": 0.81, "formation_energy_with_spin_orbit_eV_per_atom": -0.15, "band_gap_with_spin_orbit_eV": 0.0, "states_at_fermi_level_with_spin_orbit_per_eV_per_atom": 0.74, "dimensions_of_bonding": 3, "is_polar": true, "nearest_neighbours_Å": {"Fe–Fe": 2.46, "V–Fe": 2.46, "Hf–Fe": 2.93}, "neighbours": {"Hf1": "5 Fe (3 at 2.93 and 2 at 2.99 Å), 7 V at 2.94 to 3.01 Å and 4 Hf (1 at 3.07, 2 at 3.12 and 1 at 3.16 Å)", "Hf2": "7 Fe at 2.93 to 3.02 Å, 5 V (1 at 2.95, 2 at 2.97 and 2 at 2.98 Å) and 4 Hf (1 at 3.02, 1 at 3.07 and 2 at 3.12 Å)", "V1": "4 Fe at 2.53 Å, 2 V at 2.60 Å and 6 Hf (1 at 2.95, 2 at 2.96 and 3 at 2.97 Å) [icosahedron]", "V2": "2 Fe at 2.46 and 2.58 Å, 4 V (1 at 2.48 and 3 at 2.60 Å) and 6 Hf (2 at 2.94, 2 at 2.98 and 2 at 3.01 Å) [icosahedron]", "Fe1": "6 V (2 at 2.46, 2 at 2.53 and 2 at 2.58 Å) and 6 Hf (4 at 2.99 and 2 at 3.02 Å) [icosahedron]", "Fe2 and Fe3": "4 Fe at 2.46 to 2.60 Å, 2 V at 2.53 Å and 6 Hf at 2.93 to 2.95 Å [icosahedron]"}, "lowest_mixture_of_other_formulas": [{"formula": "Hf3V4Fe2", "space_group": "P-1", "share_of_atoms": 0.75, "formation_energy_eV_per_atom": -0.122, "structure_is_by_analogy": true}, {"formula": "HfFe2", "space_group": "Fd-3m", "share_of_atoms": 0.25, "formation_energy_eV_per_atom": -0.256, "structure_is_from": "the Materials Project"}], "energy_above_that_mixture_meV_per_atom": 10}, "notes_on_the_results": {"notes": ["Another structure of this formula, one from Alexandria in space group Imma, lies 10 meV per atom below the crystal. That structure has a formation energy of −0.155 eV per atom and 15.3 Å³ per atom, and is listed with 6 atoms in its primitive cell. On its own mesh of k-points, that structure's gap is zero in r²SCAN.", "The relaxed crystal is itself among the listed phases, one built by analogy with a form of ZrVFe."]}, "run_times": {"relaxation_and_ground_state": ["The learned potential PET-OMat, first guess at the structure, which DFT may not use (12 atoms): 8 s on 4 vCPUs (Intel Xeon).", "r²SCAN single point (12 atoms, 48 k-points, spin-polarised): 1.9 min on 4 vCPUs (Intel Xeon).", "r²SCAN single point (12 atoms, 256 k-points, spin-polarised, light settings): 7.7 min on 32 vCPUs (AMD EPYC).", "r²SCAN single point, 2 runs (12 atoms, spin-polarised, light settings): 75 s (256 k-points) and 4.3 min (240 k-points) on 16 vCPUs (Intel Xeon).", "r²SCAN relaxation, 3 runs (12 atoms, spin-polarised): from 48 s (240 k-points, 6 steps) to 2.3 min (216 k-points, 10 steps) on 16 vCPUs (Intel Xeon), summing to 4.7 min.", "r²SCAN single point (12 atoms, 256 k-points, light settings): 68 s on 4 vCPUs (Intel Xeon).", "r²SCAN single point, 34 runs (spin-polarised): from 10 s to 4.0 min (both of those: 12 atoms, 256 k-points, light settings) on 16 vCPUs, summing to 29 min.", "r²SCAN single point with band energies (12 atoms, 500 k-points, bands at 200 k-points, spin-polarised): 1.9 min on 16 vCPUs (Intel Xeon).", "r²SCAN single point with density of states (12 atoms, 108 k-points, 864-point k-mesh for the density of states, spin-polarised): 56 s on 16 vCPUs (Intel Xeon).", "r²SCAN+SOC single point with density of states (12 atoms, 108 k-points, 864-point k-mesh for the density of states): 60 s on 16 vCPUs (AMD EPYC).", "Together these used 16 vCPU-hours."]}}